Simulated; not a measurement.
{"material": "amorphous In₆₂Zn₃₈ oxide", "family": "amorphous oxide semiconductors", "design": {"base": "In", "second": "Zn", "second_percent": 38, "third": null, "third_percent": 0, "fourth": null, "fourth_percent": 0}, "nominal_atomic_percent": {"In": 26.84, "O": 56.71, "Zn": 16.45}, "method": "One cell of this glass, which learned potentials quenched from the melt and DFT then relaxed. One cell's values scatter about the glass's. Springs kept the hot anions from pairing. So fast a quench leaves more disorder than a real glass has, and the composition may really crystallise or unmix. VASP then calculated the cells in r²SCAN+rVV10 at one k-point, without spin. A cell counts as relaxed if no force is over 0.15 eV/Å. A learned potential proposes how the ions follow a strain or a field, and directions in which it slides are pinned. That can leave one cell's modulus a fifth too high. The moduli are Voigt's averages, an upper bound. Neighbours are counted within 1.32 times the cation's usual distance to its three nearest anions, and their means are over the cations. The mean bond length averages each kind of bond's median. The formation energy is from the elements' crystals and molecules, whose runs had their own cutoff and k-meshes, with no correction. The electrons' responses are plain r²SCAN's. ε∞ is from our DFT code, by perturbation theory on a 3×3×3 mesh, with the cells as VASP had relaxed them. The ions' part of κ is VASP's, with Born charges from a finite field at one k-point. The spectrum is VASP's, of independent electrons on a 3×3×3 mesh, with the empty bands raised by HSE06's shift. Tauc's line is fitted where α is 30,000 to 200,000 per cm, and no gap is given where it ends well below the cells' lowest transitions. The index is at 633 nm, from our DFT code's ε∞, with that spectrum's dispersion.", "check_against_measurements": {"summary": "Against measurements on dense films and bulk glasses of oxides and oxynitrides, this method's mean error, and its root-mean-square error in a change, were: density 1% low and 5% (45 cases); Young's modulus 18% low and 21% (29 cases); index 1% high and 3% (34 cases); dielectric constant κ 3% low and 37% (76 cases); Tauc gap 13% low and 23% (31 cases, and 1 with no value). Over amorphous materials of all sorts, they were 1% high and 2% for 50 bond lengths, and 1% high and 13% for 53 coordination numbers. No formation energy or thermal conductivity was compared. Those cases had ε∞ from VASP's finite field at one k-point, so the index and κ with our DFT code's ε∞ haven't been compared with measurements.", "properties": {"density": {"bar": "met", "least_change_taken_as_resolved": "12%"}, "Young's modulus": {"bar": "missed, with an error in a change of 21% (23% among films), against a bar of 11% and 64% for predicting no change", "least_change_taken_as_resolved": "26%"}, "refractive index": {"bar": "missed, with an error in a change of 4.1% among films, against a bar of 3.5% and 19% for predicting no change", "least_change_taken_as_resolved": "7%"}, "dielectric constant κ": {"bar": "missed, with an error in a change of 37% (45% among films), against a bar of 15% and 90% for predicting no change", "least_change_taken_as_resolved": "57%"}, "mean bond length": {"bar": "missed, with an error in a change of 2.7% among films, against a bar of 2% and 22% for predicting no change", "least_change_taken_as_resolved": "4%"}, "mean coordination number": {"bar": "missed, with an error in a change of 13% (15% among films), against a bar of 10% and 69% for predicting no change", "least_change_taken_as_resolved": "17%"}}}, "atoms_in_the_cell": {"In": 26, "O": 55, "Zn": 16}, "density_g_per_cm3": 6.36, "youngs_modulus_gpa": 107.44, "mean_coordination": 5.095, "mean_bond_length_angstrom": 2.109, "formation_energy_ev_per_atom": -1.693, "static_dielectric_constant": 12.873, "refractive_index": 2.201, "bulk_modulus_gpa": 104.656, "shear_modulus_gpa": 40.424, "electronic_dielectric_constant": 4.445, "hse06_gap_between_levels_at_gamma_ev": 2.022, "failures": [], "structure_from_the_learned_potential": {"cubic_cell_side_angstrom": 10.902, "positions_angstrom": {"In": [[0.187, 1.648, 3.844], [9.295, 8.058, 8.794], [1.079, 10.168, 9.228], [0.831, 7.255, 0.547], [9.975, 5.113, 9.411], [10.436, 1.989, 9.186], [9.19, 10.252, 0.861], [3.736, 9.429, 1.231], [7.66, 3.187, 1.889], [0.015, 10.379, 6.171], [10.776, 3.657, 1.166], [4.363, 0.766, 9.651], [0.289, 4.729, 6.41], [1.679, 7.196, 8.034], [5.673, 10.401, 5.223], [7.436, 5.428, 6.645], [2.204, 1.373, 0.955], [3.797, 4.98, 6.829], [2.212, 1.778, 6.636], [8.657, 8.271, 5.599], [9.172, 4.907, 3.922], [7.312, 3.107, 9.212], [5.721, 7.888, 7.823], [7.696, 10.814, 8.245], [8.06, 2.414, 5.9], [2.284, 4.167, 3.764]], "O": [[2.84, 7.611, 0.493], [0.429, 5.383, 4.136], [10.464, 0.178, 10.344], [9.216, 3.231, 10.506], [5.073, 10.404, 3.122], [1.414, 9.209, 7.322], [2.031, 6.076, 6.219], [8.654, 1.763, 7.99], [8.722, 5.236, 1.907], [5.574, 2.556, 2.299], [9.727, 2.982, 2.805], [1.065, 2.596, 10.604], [5.857, 7.256, 9.918], [2.682, 10.657, 10.426], [7.987, 4.996, 8.694], [8.899, 6.756, 10.41], [3.681, 8.187, 8.405], [7.49, 9.565, 4.389], [5.337, 10.43, 0.237], [0.52, 5.301, 0.099], [0.408, 3.79, 8.316], [6.17, 1.382, 8.898], [5.432, 6.162, 6.743], [6.184, 9.828, 7.227], [3.739, 2.444, 10.81], [7.789, 7.449, 7.405], [10.561, 6.431, 7.766], [7.849, 0.895, 1.821], [3.944, 3.82, 5.006], [6.069, 1.486, 5.48], [2.313, 10.598, 2.226], [10.359, 8.316, 1.58], [0.456, 8.197, 9.613], [0.694, 0.857, 7.797], [3.966, 9.278, 5.388], [8.085, 6.456, 4.832], [10.655, 8.622, 4.879], [9.29, 9.636, 7.262], [9.216, 4.211, 5.999], [8.087, 9.572, 9.867], [2.114, 8.04, 3.273], [10.321, 10.848, 2.687], [1.486, 2.672, 2.475], [6.47, 4.087, 0.137], [3.396, 3.152, 7.76], [1.572, 0.369, 5.01], [5.023, 7.877, 1.952], [9.455, 0.963, 5.139], [3.431, 4.928, 2.158], [7.728, 8.76, 1.553], [7.417, 3.535, 4.079], [3.75, 0.578, 7.56], [6.548, 3.502, 7.095], [1.15, 3.055, 5.343], [2.891, 5.587, 8.947]], "Zn": [[0.454, 9.232, 3.005], [5.519, 3.06, 4.21], [2.897, 9.985, 4.002], [3.931, 6.889, 9.969], [7.122, 5.822, 10.324], [2.253, 3.765, 9.442], [4.637, 3.76, 1.07], [5.894, 0.681, 1.836], [3.499, 6.801, 2.348], [5.155, 2.109, 7.165], [6.525, 8.825, 0.0], [8.759, 7.097, 1.478], [3.33, 9.628, 7.126], [8.535, 0.147, 3.563], [6.348, 8.788, 2.937], [1.159, 7.143, 4.695]]}}, "structure_relaxed_by_dft": {"cubic_cell_side_angstrom": 10.864, "positions_angstrom": {"In": [[0.188, 1.643, 3.831], [9.267, 8.042, 8.768], [1.079, 10.124, 9.184], [0.835, 7.233, 0.566], [9.947, 5.103, 9.385], [10.39, 1.982, 9.15], [9.16, 10.218, 0.86], [3.718, 9.387, 1.231], [7.628, 3.167, 1.853], [0.024, 10.349, 6.143], [10.737, 3.654, 1.172], [4.342, 0.764, 9.611], [0.277, 4.714, 6.391], [1.681, 7.159, 8.011], [5.648, 10.347, 5.219], [7.405, 5.423, 6.61], [2.176, 1.358, 0.954], [3.804, 4.953, 6.819], [2.212, 1.781, 6.601], [8.641, 8.245, 5.579], [9.127, 4.892, 3.895], [7.271, 3.11, 9.174], [5.699, 7.869, 7.799], [7.675, 10.788, 8.225], [8.027, 2.409, 5.868], [2.265, 4.159, 3.765]], "O": [[2.839, 7.58, 0.5], [0.42, 5.376, 4.096], [10.418, 0.166, 10.289], [9.159, 3.212, 10.492], [5.016, 10.36, 3.124], [1.402, 9.156, 7.281], [2.032, 6.039, 6.189], [8.619, 1.776, 7.952], [8.693, 5.216, 1.874], [5.538, 2.54, 2.279], [9.69, 2.98, 2.807], [1.033, 2.57, 10.578], [5.842, 7.226, 9.883], [2.669, 10.617, 10.388], [7.967, 4.985, 8.655], [8.889, 6.741, 10.381], [3.664, 8.157, 8.392], [7.46, 9.532, 4.388], [5.309, 10.393, 0.234], [0.541, 5.279, 0.104], [0.403, 3.781, 8.293], [6.151, 1.379, 8.879], [5.406, 6.172, 6.674], [6.16, 9.806, 7.219], [3.694, 2.451, 10.747], [7.76, 7.431, 7.376], [10.52, 6.42, 7.719], [7.813, 0.897, 1.805], [3.91, 3.764, 5.007], [6.07, 1.465, 5.457], [2.273, 10.543, 2.215], [10.334, 8.308, 1.581], [0.464, 8.16, 9.589], [0.702, 0.86, 7.764], [3.974, 9.176, 5.376], [8.044, 6.452, 4.785], [10.626, 8.604, 4.848], [9.264, 9.617, 7.244], [9.17, 4.207, 5.973], [8.055, 9.542, 9.841], [2.13, 8.008, 3.26], [10.283, 10.837, 2.667], [1.492, 2.662, 2.471], [6.425, 4.082, 0.132], [3.389, 3.128, 7.748], [1.595, 0.367, 4.988], [5.036, 7.835, 1.93], [9.428, 0.959, 5.13], [3.414, 4.901, 2.164], [7.715, 8.743, 1.563], [7.381, 3.522, 4.047], [3.736, 0.568, 7.521], [6.502, 3.511, 7.06], [1.124, 3.047, 5.325], [2.894, 5.551, 8.915]], "Zn": [[0.487, 9.236, 2.981], [5.487, 3.04, 4.187], [2.92, 9.942, 3.991], [3.924, 6.848, 9.95], [7.112, 5.808, 10.298], [2.269, 3.726, 9.442], [4.606, 3.756, 1.055], [5.855, 0.672, 1.836], [3.508, 6.77, 2.356], [5.133, 2.095, 7.13], [6.499, 8.79, 0.017], [8.733, 7.082, 1.489], [3.312, 9.585, 7.095], [8.492, 0.152, 3.552], [6.337, 8.734, 2.948], [1.159, 7.128, 4.685]]}}, "run_times": ["melt and quench on the learned potential PET-MAD-S 1.6, 2 runs (97 atoms): 3,447 to 5,410 s each on 16 vCPUs (AMD EPYC, Intel Xeon).", "r²SCAN response to a field in our DFT code, 4 runs (97 atoms): 27 to 47 s each on one H100."]}